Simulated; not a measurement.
{"formula": "EuBiVO5", "space_group": "P-1", "property": "relaxed structure and formation energy", "method": {"name": "r²SCAN", "program": "dft", "known_error": "On oxides and halides in our tests, it missed measured formation enthalpies by 0.07 eV per atom and volumes by 1% on average. Its competing phases and elements may have used any of our builds. Put on one zero, their energies agreed within 0.13 meV per atom in nine of ten, but about one magnetic run in fifty ended in another state."}, "notes": ["The values with spin–orbit coupling rest on a further run, with no atom moved and the spins started along c. All the others leave it out. In our tests on four compounds of Pb, formation energies lay 0.12 eV per atom below measured enthalpies on average without the coupling, and 0.03 below with it.", "The hull is built from a list of measured and predicted phases of these elements, in the same method. Most of those were relaxed by a learned potential and then loosely by DFT, which in a few left the potential's cell as it was.", "In our tests the cohesive energies of 22 transition metals missed by 0.4 eV per atom on average, and a compound carries its elements' errors in proportion.", "Without spin–orbit coupling, which lowers free atoms of Tl, Pb, Bi and Po, the cohesive energy is too high.", "A label such as O1 counts that element's sites, in the structure's order.", "Our list of phases has no other structure of this formula, so none was compared.", "r²SCAN can make the volume of a compound of divalent Eu 5% too small.", "r²SCAN can choose the wrong magnetic order in a metal."], "caution": "Some of these results are doubtful; see the notes after them.", "values": {"formation_energy_eV_per_atom": -2.523, "energy_above_hull_meV_per_atom": 0, "cohesive_energy_eV_per_atom": 5.44, "band_gap_eV": 0.0, "states_at_fermi_level_per_eV_per_atom": 0.42, "unenhanced_sommerfeld_coefficient_mJ_per_K2_per_mol_of_atoms": 0.98, "density_g_per_cm3": 6.62, "volume_Å3_per_atom": 15.43, "magnetic_order": "ferromagnetic", "kind_of_order_is_decided_in_this_method": false, "net_moment_μB_per_formula_unit": 7.0, "formation_energy_with_spin_orbit_eV_per_atom": -2.471, "band_gap_with_spin_orbit_eV": 0.0, "states_at_fermi_level_with_spin_orbit_per_eV_per_atom": 0.67, "dimensions_of_bonding": 3, "is_polar": false, "nearest_neighbours_Å": {"V–O": 1.7, "Bi–O": 2.12, "Eu–O": 2.46}, "neighbours": {"Eu": "8 O at 2.46 to 2.69 Å", "Bi": "5 O at 2.12 to 2.39 Å", "V": "4 O (1 at 1.70, 2 at 1.73 and 1 at 1.75 Å) [VO₄ tetrahedron, angles 103 to 115°]", "O1 and O4": "1 V at 1.73 Å, 1 Bi at 2.29 to 2.39 Å and 1 Eu at 2.52 to 2.54 Å", "O2": "1 V at 1.70 Å and 2 Eu at 2.48 and 2.63 Å", "O3": "2 Bi at 2.12 and 2.23 Å (104° apart) and 2 Eu at 2.46 and 2.69 Å", "O5": "1 V at 1.75 Å, 1 Bi at 2.37 Å and 2 Eu at 2.56 and 2.68 Å"}, "shortest_distances_of_other_pairs_Å": {"Eu–V": 3.26, "Bi–Bi": 3.42, "Bi–V": 3.62, "Eu–Bi": 3.77, "V–V": 3.94}, "lowest_mixture_of_other_formulas": [{"formula": "Bi6V3O16", "space_group": "Pnma", "share_of_atoms": 0.446, "formation_energy_eV_per_atom": -1.88, "structure_is_from": "the Materials Project"}, {"formula": "Eu2VO5", "space_group": "C2/c", "share_of_atoms": 0.429, "formation_energy_eV_per_atom": -3.15, "structure_is_by_analogy": true}, {"formula": "EuVO4", "space_group": "I4_1/amd", "share_of_atoms": 0.107, "formation_energy_eV_per_atom": -2.981, "structure_is_from": "the Materials Project"}, {"formula": "Bi", "share_of_atoms": 0.018}], "energy_above_that_mixture_meV_per_atom": -15}, "structure": {"cell": {"a": 5.729, "b": 6.984, "c": 7.125, "alpha": 104.33, "beta": 111.44, "gamma": 99.31}, "sites": [["Eu", "2i", 0.1847, 0.1089, 0.3278], ["Bi", "2i", 0.4136, 0.7446, 0.972], ["V", "2i", 0.1869, 0.6577, 0.3783], ["O", "2i", 0.0492, 0.4042, 0.2119], ["O", "2i", 0.0439, 0.2181, 0.6183], ["O", "2i", 0.2536, 0.9972, 0.9669], ["O", "2i", 0.3929, 0.6745, 0.6339], ["O", "2i", 0.3917, 0.8106, 0.3072]], "relaxed_in": "r²SCAN", "before_relaxation": {"source": "a calculated one from the Open Quantum Materials Database", "space_group": "P-1", "cell": {"a": 5.515, "b": 6.885, "c": 7.051, "alpha": 107.27, "beta": 112.58, "gamma": 95.22}, "sites": [["Eu", "2i", 0.1898, 0.1206, 0.3271], ["Bi", "2i", 0.4482, 0.7467, 0.9843], ["V", "2i", 0.169, 0.6529, 0.3527], ["O", "2i", 0.0534, 0.3958, 0.1753], ["O", "2i", 0.0873, 0.2214, 0.6566], ["O", "2i", 0.249, 0.9991, 0.9762], ["O", "2i", 0.3625, 0.6649, 0.6173], ["O", "2i", 0.3942, 0.8124, 0.3096]]}}, "notes_on_the_results": {"notes": ["DFT reaches this structure both by itself and after a learned potential has taken the relaxation's first steps. No distortion of lower symmetry was looked for, except any that an order of spins or orbitals brings, so the crystal may be unstable against one.", "The states at the Fermi level are averaged over about 0.1 eV. Its bands overlap so little that this average may be what gives it most of them, so they and the Sommerfeld coefficient are only rough.", "Through its 8 O, Eu shares edges with 3 Eu, 3 Bi and 2 V, and corners with 2 Bi and 2 V. Through its 5 O, Bi shares edges with 3 Eu and 1 Bi, and corners with 2 Eu and 3 V. Through its 4 O, V shares edges with 2 Eu, and corners with 2 Eu and 3 Bi.", "The formation energy is relative to distorted bcc Eu (antiferromagnetic in r²SCAN), rhombohedral Bi, bcc V and O₂ molecules.", "The magnetic order is undecided, since the lowest states are too close to rank with confidence.", "Any gap is under 0.05 eV, as the valence and conduction bands touch or nearly do. r²SCAN puts europium's filled 4f states too high, which often closes a gap, and then makes its magnetic order unreliable. In that functional the crystal's electrons nearly fill whole bands, so the real one may well be a semiconductor.", "Spin–orbit coupling's change in the states at the Fermi level is so large that it may come from a sharp peak in the density of states, and is then unreliable."]}, "run_times": {"relaxation_and_ground_state": ["The learned potential PET-OMat, first guess at the structure, which DFT may not use (16 atoms): 15 s on 4 vCPUs (AMD EPYC).", "r²SCAN single point, 42 runs (spin-polarised): from 12 s (16 atoms, 48 k-points) to 2.6 min (32 atoms, 198 k-points) on 16 vCPUs, summing to 28 min.", "r²SCAN relaxation, 2 runs (16 atoms, spin-polarised, 7 steps): 49 s (80 k-points) and 83 s (175 k-points) on 16 vCPUs (Intel Xeon).", "r²SCAN single point with band energies, 3 runs (16 atoms, 396 k-points, spin-polarised): from 70 s (bands at 15 k-points) to 2.2 min (bands at 470 k-points) on 16 vCPUs (Intel Xeon), summing to 4.6 min.", "r²SCAN single point with density of states (16 atoms, 80 k-points, 640-point k-mesh for the density of states, spin-polarised): 93 s on 16 vCPUs (Intel Xeon).", "r²SCAN+SOC single point with density of states (16 atoms, 80 k-points, 640-point k-mesh for the density of states): 19 min on 16 vCPUs (Intel Xeon).", "Together these used 15 vCPU-hours."]}}